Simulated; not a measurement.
{"formula": "Rb3U2PuS6", "space_group": "C2/m", "property": "magnetic ground state among collinear orders", "method": {"name": "r²SCAN+rVV10", "program": "dft", "known_error": "On compounds of Ce, Yb and the actinides in our tests, it told rightly whether a magnet has a net moment or is an antiferromagnet in 29 of 41, and gave moments to 30 of 43 that have no magnetic order."}, "notes": ["The moments are spins alone, and a site's is that within a sphere whose radius is about 0.4 of its atom's shortest bond.", "A label such as S1 counts that element's sites, in the structure's order.", "The values with spin–orbit coupling rest on a further run, with no atom moved and the spins started along c. All the others leave it out. A small change in an actinide's spin doesn't show that the coupling matters little.", "The polarisation is averaged over about 0.1 eV.", "A partly filled 5f shell has several states in r²SCAN, and a calculation can end in one that is up to 0.1 eV per atom above the lowest, with another gap and another ranking of the magnetic orders.", "The moments on uranium and plutonium are the spins alone, without the orbital moment, which opposes the spin and is usually as large or larger. The real moments on uranium and plutonium, and their order, may be quite different, or they may vanish. With five 5f electrons plutonium's real moment is about 1 μB at most, and with six it is zero, so a larger spin here doesn't mean a larger real moment.", "r²SCAN+rVV10 can give a metal moments that are too large, or that the real one lacks, and can choose the wrong order."], "caution": "Some of these results are doubtful; see the notes after them.", "structure": {"cell": {"a": 7.154, "b": 12.448, "c": 8.011, "beta": 107.3}, "sites": [["Rb", "2a", 0, 0, 0], ["Rb", "4g", 0, 0.3347, 0], ["U", "4h", 0, 0.1668, 0.5], ["Pu", "2d", 0, 0.5, 0.5], ["S", "4i", 0.2313, 0, 0.6981], ["S", "8j", 0.2339, 0.3324, 0.6983]], "relaxed_in": "r²SCAN+rVV10", "starting_structure": "a calculated one from the Alexandria database"}, "values": {"magnetic_order": "ferromagnetic", "kind_of_order_is_decided_in_this_method": false, "net_moment_μB_per_formula_unit": 11.0, "magnetisation_T": 0.38, "site_moments_μB": {"U": 2.5, "Pu": 4.89, "S1": -0.04, "S2": -0.04}, "spin_polarisation_at_fermi_level_percent": 100, "whole_band_gap_of_the_insulating_spin_eV": 3.27, "with_spin_orbit": {"sizes_of_spin_moments_μB": {"U": 2.35, "Pu": 4.7}, "net_spin_moment_μB_per_formula_unit": 10.61}, "without_it_on_the_same_k_points": {"sizes_of_spin_moments_μB": {"U": 2.5, "Pu": 4.89}, "net_spin_moment_μB_per_formula_unit": 11.0}, "list_of_orders": [{"order": "parallel spins", "energy_meV_per_magnetic_atom": 0}, {"order": "spins opposed in none of the U–U pairs at 4.13 Å, none of the Pu–U pairs at 4.14 Å and all of the U–U pairs at 8.01 Å", "energy_meV_per_magnetic_atom": 0.6}, {"order": "spins opposed in half of the U–U pairs at 4.13 Å, 1/3 of the Pu–U pairs at 4.14 Å and all of the U–U pairs at 8.01 Å", "energy_meV_per_magnetic_atom": 8.1}, {"order": "spins opposed in all of the U–U pairs at 4.13 Å, 1/3 of the Pu–U pairs at 4.14 Å and none of the U–U pairs at 8.01 Å", "energy_meV_per_magnetic_atom": 25}, {"order": "Pu opposed to U (spins opposed in none of the U–U pairs at 4.13 Å, all of the Pu–U pairs at 4.14 Å and none of the U–U pairs at 8.01 Å)", "energy_meV_per_magnetic_atom": 50}]}, "ground_state": {"method": "r²SCAN+rVV10", "program": "dft", "energy_above_hull_meV_per_atom": 0}, "notes_on_the_results": {"notes": ["By their coarse meshes of k-points, the list's energies can be several meV off.", "The magnetic order is undecided, since the lowest states are too close to rank with confidence. One of them has opposed spins and no net moment, and the values are for another.", "No state is clearly lower than this one, of those found from 15 collinear starts. The list's distances and energies, per U or Pu atom, are from rougher runs with fewer k-points, on the structure relaxed from parallel spins. With the two compared states relaxed and with the full k-points, the best other state (spins opposed in half of the U–U pairs at 4.13 Å, 1/3 of Pu–U at 4.14 Å and all of U–U at 8.01 Å) lies 0.3 meV per U or Pu atom lower. That is so slight that parallel spins are shown by convention. The gap depends on the order: in r²SCAN+rVV10 and on the same k-points, another state, with opposed spins and no net moment, has a gap of 0.29 eV. The list leaves out further states, from +8.2 up.", "It is a half-metal, with its gap in the minority spin. r²SCAN puts the filled 5f levels of uranium and plutonium too high and the empty ones too low, which can close a gap, and then makes its magnetic order and spin polarisation unreliable."]}}